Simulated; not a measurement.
{"formula": "AgSbTeO6", "space_group": "P-31c", "property": "electric field gradients and quadrupole couplings", "method": {"name": "r²SCAN", "program": "dft", "known_error": "In our tests on 74 crystals, 83 quadrupole couplings of various elements lay typically 10% from the measured ones, and within 25% four times in five, though small ones can be far off."}, "notes": ["The gradients are for atoms at rest. Vzz is the tensor's principal value of largest size. A coupling is the size of eQVzz/h, for the isotope's tabulated quadrupole moment Q (Stone, IAEA, INDC(NDS)-0833, 2021).", "Spin–orbit coupling is left out, which can move the gradients at and beside Sb and Te. In our tests it moved some heavy elements' by next to nothing, and Bi's in Bi₂Se₃ by over half.", "The remaining notes are on the crystal's structure and ground state.", "r²SCAN puts Cu's and Ag's filled d levels too high, so such a compound's gap is typically 0.8 to 1.5 eV too narrow, and can close."], "caution": "Some of these results are doubtful; see the notes after them.", "structure": {"cell": {"a": 5.25, "c": 10.4}, "sites": [["Ag", "2b", 0, 0, 0], ["Sb", "2c", "1/3", "2/3", 0.25], ["Te", "2d", "2/3", "1/3", 0.25], ["O", "12i", 0.0082, 0.3812, 0.6455]], "relaxed_in": "r²SCAN", "starting_structure": "a calculated one from the Alexandria database"}, "values": {"sites": {"Ag": {"Vzz_1e21_V_per_m2": -2.25, "asymmetry": 0.0}, "Sb": {"Vzz_1e21_V_per_m2": 6.1, "asymmetry": 0.0, "Vzz_axis": "along c", "isotope": "121Sb", "quadrupole_coupling_size_MHz": 80.1, "highest_NQR_line_MHz": 24.0}, "Te": {"Vzz_1e21_V_per_m2": 4.82, "asymmetry": 0.0}, "O": {"Vzz_1e21_V_per_m2": -11.1, "asymmetry": 0.92, "isotope": "17O", "quadrupole_coupling_size_MHz": 6.85, "highest_NQR_line_MHz": 1.84}}}, "ground_state": {"method": "r²SCAN", "program": "dft", "energy_above_hull_meV_per_atom": 0, "magnetic_order": "none"}, "notes_on_the_results": {"notes": ["By Löwdin's projections, Sb's p orbital along the axis of Vzz holds 0.56 electrons, and the two across it 0.59 each on average. These counts move charge from anions to cations, so they compare only between sites with like neighbours, and to about 0.03 electron. In our tests an imbalance of under 0.2 electron followed the gradient poorly.", "Where the asymmetry is near 1, Vzz's sign and axis say little."]}, "run_times": {"this_property": ["r²SCAN single point with electric field gradients (18 atoms, 196 k-points): 14 s on 4 vCPUs (AMD EPYC).", "r²SCAN single point (18 atoms, 196 k-points): 24 s on 4 vCPUs (AMD EPYC).", "Together these used 2.5 vCPU-minutes."]}}